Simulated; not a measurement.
{"formula": "Sr2FeMoO6", "space_group": "C2/m", "property": "magnetocrystalline anisotropy and orbital moments", "method": {"name": "r²SCAN with spin–orbit coupling, by second variation with a local stand-in for r²SCAN's exchange–correlation kernel in the spins' response", "program": "dft", "known_error": "On 20 ferromagnetic metals in our tests, given their measured structures and orders, it had the measured easy direction for 15 and the anisotropy constant within a factor of two for 10, but another order can reverse its sign."}, "notes": ["The finest k-mesh has 1,568 points, with 139 empty bands and a smearing of 0.1 eV.", "An element's sites are numbered as they come in the structure.", "The remaining notes are on the crystal's structure and ground state.", "The crystal's structure is within 0.1 Å of space group I4/m.", "r²SCAN+U can choose the wrong magnetic order, or give one to a crystal that really has none.", "With a U, an order of the d orbitals can distort a crystal far more than it really does."], "caution": "The crystal's structure or ground state is in some doubt; see the notes after the results.", "structure": {"cell": {"a": 7.814, "b": 8.009, "c": 5.522, "beta": 134.58}, "sites": [["Sr", "4g", 0, 0.2508, 0], ["Fe", "2c", 0, 0, 0.5], ["Mo", "2d", 0, 0.5, 0.5], ["O", "4h", 0, 0.2521, 0.5], ["O", "4i", 0.2201, 0, 0.4266], ["O", "4i", 0.2873, 0, 0.0046]], "relaxed_in": "r²SCAN+U (U = 2.5 eV on Fe and 2.7 eV on Mo)", "starting_structure": "a measured one from the Crystallography Open Database"}, "values": {"anisotropy_constant_MJ_per_m3": null}, "ground_state": {"method": "r²SCAN+U", "program": "dft", "energy_above_hull_meV_per_atom": 0, "magnetic_order": "ferrimagnetic"}, "notes_on_the_results": {"notes": ["None of the figures below is given as a value, since it is an oxide or a halide that comes out as a metal, which is often false and then spoils the anisotropy.", "Spin–orbit coupling is added to the collinear state by second variation. In r²SCAN the spin moments within atomic spheres are Fe 3.74, Mo −0.31, O1 0.09, O3 0.09, O2 0.09 μB. This calculation leaves out the U, so its moments and gap differ from the ground state's. The net spin moment gives μ₀M = 0.38 T. The magnetic atoms are taken to be those of Fe.", "The easiest direction comes out as [1 0 0.82]. Spins along [0.15 0 1] cost 0.042 meV per magnetic atom more, and along b, the hardest, 0.077. The barrier between the first two is K = 0.054 MJ/m³, to within about 0.043 from the k-points and their smearing.", "Orbital moments within atomic spheres, in second variation, with the spins along [1 0 0.82] and then along [0.15 0 1], and positive where parallel to the atom's spin: Fe 0.033 and 0.033; Mo −0.034 and −0.032 μB.", "The remaining notes are on the crystal's structure and ground state.", "An atom of Fe has a shortest bond of 2.01 Å, against 1.86 in the starting structure. So it may have ended in a higher spin state than the real crystal's, and then the structure, moments and gap aren't the real one's.", "The crystal's relaxation began in space group I4/mmm with 10 atoms in the primitive cell, and didn't keep that symmetry.", "The crystal comes out as a metal with its U, which suits insulators: a U favours moments, and an order of charges or orbitals that would open a gap can be missed."]}, "run_times": {"this_property": ["r²SCAN single point with force-theorem magnetic anisotropy, 2 runs (20 atoms, 196 k-points, spin-polarised): 64 s and 7.9 min (1,568-point k-mesh for the non-self-consistent bands) on 16 vCPUs.", "pymatgen, Ewald sums of magnetic dipoles: 1 s on 4 vCPUs (AMD EPYC).", "Together these used 2.4 vCPU-hours."]}}